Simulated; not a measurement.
{"formula": "Cs2AgInCl6", "space_group": "Fm-3m", "property": "relaxed structure and ground state", "method": {"name": "MS2", "program": "VASP 6.6.1", "in_general": "The crystal is relaxed with density functional theory in VASP, a plane-wave PAW code, using MS2, a meta-GGA functional, with spin. DFT starts from a learned potential's guess (PET-MAD or PET-OMat) where that lies near the starting structure, and from the starting structure too where the guess goes far. A few collinear magnetic orders are tried wherever a moment survives, and the relaxation keeps the starting symmetry unless such an order lowers it. All this is at 0 K, for perfectly ordered crystals, without zero-point energy, spin–orbit coupling, a Hubbard U or long-range dispersion forces. VASP gives the energies, forces and stresses, and our own optimiser moves the atoms and the cell, with the stress corrected for the finite cutoff. In our tests, runs on one structure settled in states up to 0.17 eV per atom apart, and volumes were up to 8% too small."}, "values": {"volume_Å3_per_atom": 29.07, "density_g_per_cm3": 4.01, "formation_energy_eV_per_atom": -1.505, "band_gap_eV": 1.41, "least_direct_gap_eV": 1.41, "magnetic_order": "none"}, "structure": {"cell": {"a": 10.515}, "sites": [["Cs", "8c", 0.25, 0.25, 0.25], ["Ag", "4a", 0, 0, 0], ["In", "4b", 0.5, 0.5, 0.5], ["Cl", "24e", 0.2587, 0, 0]], "relaxed_in": "MS2", "starting_structure": "a measured one from the Crystallography Open Database", "before_relaxation": {"space_group": "Fm-3m", "cell": {"a": 10.469}, "sites": [["Cs", "8c", 0.25, 0.25, 0.25], ["Ag", "4a", 0, 0, 0], ["In", "4b", 0.5, 0.5, 0.5], ["Cl", "24e", 0.2602, 0, 0]]}}, "measured": ["Measured at 213 K: a = 10.469 Å (Tran et al., Materials Horizons, 2017; COD 1546186). The relaxed volume is 1.3% larger. In the measured cell, the relaxed fractional coordinates put every atom within 0.02 Å of its measured place."], "notes_on_the_results": {"notes": ["Relaxed Cs₂AgInCl₆: space group Fm-3m, 10 atoms in the primitive cell, 29.07 Å³ per atom, 4.01 g/cm³", "Neighbours: Cs has 12 Cl at 3.72 Å [CsCl₁₂ cuboctahedron]. Ag has 6 Cl at 2.72 Å [AgCl₆ octahedron]. In has 6 Cl at 2.54 Å [InCl₆ octahedron]. Cl has 1 In at 2.54 Å, 1 Ag at 2.72 Å (In–Cl–Ag 180°) and 4 Cs at 3.72 Å.", "Formation energy: −1.505 eV per atom, from bcc Cs (space group Im-3m), fcc Ag (space group Fm-3m), tetragonal In (space group I4/mmm) and Cl₂ molecules.", "Magnetism: no moments survive from a start with parallel spins.", "Band gap (MS2): 1.41 eV, direct, at Γ."]}, "run_times": {"this_calculation": ["VASP, MS2 single point, 2 runs (10 atoms): 2.7 min (4×4×4 k-mesh) and 3.0 min (16 k-points, spin-polarised, light settings) on 4 vCPUs (AMD EPYC).", "The learned potential PET-OMat, finite-difference Hessian to precondition DFT's relaxation (10 atoms): 12 s on 4 vCPUs (Intel Xeon).", "VASP, MS2 relaxation (10 atoms, 16 k-points, 3 steps): 3.7 min on 4 vCPUs (Intel Xeon).", "VASP, MS2 single point with band energies (10 atoms, 3×3×3 k-mesh, bands at 22 k-points): 6.1 min on 4 vCPUs (Intel Xeon).", "Together these used 63 vCPU-minutes."]}}